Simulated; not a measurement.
{"formula": "Y3Al5O12", "space_group": "Ia-3d", "property": "the optical frequencies, with the atoms that move in each", "method": {"name": "lattice dynamics at Γ, starting from the crystal as relaxed in r²SCAN+rVV10", "program": "our DFT code", "run_in": "r²SCAN+rVV10", "as_run": ["Our DFT code calculated the vibrations at Γ from displacements in r²SCAN+rVV10, for the relaxed crystal."], "in_general": "The harmonic frequencies at the zone centre of the primitive cell are calculated in the ground state's own method and magnetic order, for a metal or an insulator. They leave out the longitudinal shift, anharmonicity and the rest of the zone, so they can't show that a crystal is stable. Against 15 or more crystals' measurements, r²SCAN's and HSE06's highest frequency was typically 2 or 3% off, more if soft. Our DFT code gives the force constants, or VASP the forces on displaced atoms, from which our own scripts take them. The scripts impose the crystal's symmetry and the acoustic sum rule, and find the modes."}, "notes": ["Our DFT code calculated the vibrations at Γ from displacements in r²SCAN+rVV10, for the relaxed crystal."], "values": {"lowest_optical_vibration_at_Γ_in_cm⁻¹": 122, "highest_vibration_at_Γ_without_the_longitudinal_shift_in_cm⁻¹": 872}, "structure": {"cell": {"a": 11.984}, "sites": [["Y", "24c", 0.125, 0, 0.25], ["Al", "16a", 0, 0, 0], ["Al", "24d", 0.375, 0, 0.25], ["O", "96h", 0.0308, 0.0507, 0.6488]], "relaxed_in": "r²SCAN+rVV10", "starting_structure": "a measured one from the Crystallography Open Database"}, "notes_on_the_results": {"notes": ["Optical vibrations at Γ in cm⁻¹, each with the element that has the largest share of its kinetic energy: 122 (×3, 82% Y), 134 (×3, 87% Y), 143 (×3, 94% Y), 144 (×3, 92% Y), 150 (×3, 91% Y), 162 (×2, 68% Y), 163 (×3, 65% Y), 169 (50% Y), 176 (76% Y), 178 (×3, 38% Al), 188 (×3, 70% Y), 219 (×2, 63% Y), 219 (×3, 77% Y), 220 (×3, 38% Al), 221 (×3, 47% Y), 225 (×3, 45% Al), 243 (×3, 50% O), 260 (×2, 39% Al), 262 (×3, 63% O), 263 (×3, 42% Y), 263 (60% O), 280 (×3, 66% Al), 285 (×3, 49% O), 292 (×3, 62% O), 296 (×3, 81% O), 305 (×3, 92% O), 312 (×3, 73% O), 315 (×2, 100% O), 319 (55% O), 329 (×3, 47% Al), 333 (×3, 55% O), 335 (85% O), 339 (×2, 56% Al), 340 (×2, 74% O), 358 (×3, 66% O), 367 (×3, 85% O), 370 (×2, 88% O), 371 (×3, 54% O), 373 (100% O), 374 (×3, 68% O), 381 (×3, 77% O), 389 (×3, 93% O), 389 (×3, 76% O), 393 (86% O), 395 (×3, 62% O), 402 (×2, 83% O), 403 (54% Al), 408 (×3, 93% O), 414 (×3, 81% O), 429 (63% O), 437 (×3, 55% O), 438 (×3, 65% O), 439 (×2, 57% O), 439 (×3, 70% O), 446 (×2, 59% O), 447 (68% O), 451 (×3, 92% O), 457 (×3, 70% Al), 472 (×3, 69% O), 473 (82% Al), 473 (×3, 93% O), 476 (×3, 66% Al), 513 (×3, 90% O), 516 (×3, 55% Al), 517 (69% O), 521 (×2, 88% O), 527 (×2, 82% O), 535 (×2, 83% O), 538 (×3, 93% O), 544 (×3, 96% O), 560 (100% O), 567 (×3, 62% O), 571 (×3, 71% O), 581 (×3, 72% O), 598 (×3, 83% O), 614 (×2, 76% O), 649 (72% O), 692 (×3, 66% O), 704 (×3, 66% O), 704 (×3, 65% O), 708 (×3, 73% O), 717 (×2, 100% O), 731 (×3, 59% O), 732 (×3, 92% O), 734 (×3, 65% O), 759 (×3, 69% O), 759 (×2, 78% O), 763 (99% O), 765 (×2, 65% O), 767 (×2, 54% O), 787 (100% O), 789 (×3, 82% O), 796 (×3, 65% O), 799 (×3, 78% O), 852 (68% O), 865 (×3, 67% O), 872 (59% O). In a polar crystal these are the transverse frequencies.", "Each element's frequency in cm⁻¹, if one of its atoms moved in every primitive cell, all in step, with the other atoms held, as a root mean square over sites and directions: Y 220, Al 496 and O 521. The root mean square of all the frequencies at Γ, with the three acoustic ones as zero, is 481 cm⁻¹."]}, "run_times": {"this_calculation": ["Our DFT code, r²SCAN+rVV10 finite-difference Γ-point phonons with their ground state (80 atoms, 3×3×3 k-mesh): 3.9 min on 16 vCPUs (AMD EPYC)."]}}